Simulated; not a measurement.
{"film": "Mo2N", "face": "β-Mo₂N(001)", "precursor": "MoO2Cl2", "co_reactants": ["(CH3)2NNH2"], "about": "A calculated cycle of thermal atomic layer deposition (ALD), in growth on one face of the film itself, so it says nothing of nucleation on another material. Its values are calculated, and use a measurement only where they say so. The precursor and the process may never have been tried, and volatility wasn't calculated. * marks an adsorbed species, (g) a gas and (s) a solid. Formulas show which atoms are joined, and no multiple bonds.", "caveat": "In rev-vdW-DF2's tests of this slab with Cl, CO and an adatom, a finer k-mesh than the energies' moved an energy of adsorption by up to 0.03 eV (1.3%), a wider cell (where the site was the same) by 0.01 eV (0.4%), and more held layers by 0.01 eV (0.6%), where the percentages are of those energies' mean size. In rev-vdW-DF2 3.5% of the bulk crystal's phonon modes are imaginary, down to 125i cm⁻¹, so it may distort, though this slab didn't. By that functional's static energies this ending would take up more N wherever the film is stable, so a lone fragment here binds to a face that would probably be partly covered. Vibrations are taken on a rigid slab, so by the reduced mass the stretch of a bond to one of its N, other than H's, can be a quarter or more too low. The film is taken to be this form of the crystal, though it may grow in another, or be amorphous.", "series": ["Thermal ALD on β-Mo₂N(001) with (CH3)2NNH2, in which the metal's precursor changes", "Thermal ALD on β-Mo₂N(001) from MoO2Cl2, in which the co-reactant changes", "Thermal ALD from MoO2Cl2 and (CH3)2NNH2, in which the film or its face changes"], "conditions": "MoO2Cl2 at 10 Pa for 2 s, then (CH3)2NNH2 at 100 Pa for 10 s, each followed by 5 s in vacuum.", "method": {"slab": "The slab was cut from the crystal at rev-vdW-DF2's lattice (a = 4.244, c = 7.987 Å), and is 10.3 Å thick, with its lowest 67% of atoms held and Mo and N outermost. In rev-vdW-DF2 it had the lowest surface energy of 12 endings with the film's own formula, of 8 low-index faces that aren't polar, each in its smallest cell.", "dft": "Plane-wave PAW DFT in our DFT code. Each adsorbed fragment and each step was calculated alone on a slab about 11 to 14 Å wide. Learned potentials proposed poses and paths, and rev-vdW-DF2 gave the structures and the adsorbates' harmonic vibrations. r²SCAN+rVV10, optB88-vdW and RPBE are single points on those. optB88-vdW is close kin to rev-vdW-DF2, so their agreement shows little. RPBE has no dispersion, and can leave a molecule unbound on those structures, which acts as a false barrier to its landing, so its kinetics means little for bulky precursors.", "network": "The steps were listed by rule: the loss of each ligand, the scissions of small fragments, chosen transfers of H and of ligands, and the ways to volatile products. A step outside that list may be faster. A metal complex or silane that any of our cycles doses is taken only in the pose in which it lands, even where a step makes it on the face. Some have a form that is lower by 0.2 to about 2 eV, so such a step can be far too slow. A larger ligand breaks down only by the one or two routes that a rough search with the learned potential PET-MAD found easiest, and takes H in one order. That choice matters: for one Ru precursor, adding other cycles' carbon fragments cut the growth 7 to 600 times, and the precursor's own deposition thousands of times. On a nitride the metal can also take one NH3, or a fragment of it, which may have fewer H as ligands leave. It keeps that while its other ligands leave in one assumed order. The metal and its N then join a nitride as at a kink, bare or with one adsorbed O, or in the further run with one halogen, and nitrides can grow in every run. No N bridges two adsorbed metal atoms, and the slab's own N can be bonded to, but leaves only by way of the solid. An amine or a hydrazine gives the metal N only by breaking on the face. For crowding, species with only N, H and the metal count as a co-reactant's, whichever reactant brought their N.", "rates": "Harmonic transition-state theory, on the adsorbates' own modes less a saddle's lowest, with those under 50 cm⁻¹ raised to that, and ideal gases with their full entropy. There's no tunnelling, and equivalent paths count once. Diffusion and a molecule's landing in its adsorbed state are assumed to have no barrier. An atom joins or leaves a solid, with no barrier, as a bare adatom. On a flat face a lone one usually lies well above the solid, so the last ligand may leave more easily at a real step or island. A metal atom can also do so with one of the face's O, as at a kink, and in a further run with one halogen. Either can give etching, which may or may not be real. Where DFT's layers of a compound film's own elements, or of Al or Zn, gather into islands, atoms also pass straight between those and the solids, which can speed etching as well as growth, though a step's values are a lone adatom's. Other atoms first have to leave theirs.", "simulation": "Our own mean-field rate equations, with 15 sites a nm² and nothing fitted to measurements, ran from the clean face for up to 100 cycles. Residues can go on building up for thousands, so even a growth that isn't marked as still changing may later fall, or stop. By-products never return, one with a metal, Si or B but no C or H leaves no faster than its vapour pressure in that functional allows (where it isn't also a reactant, and the calculated solids and 100 Pa of O2 can make it up; RPBE's is often many powers of ten above the others', and can give false etching), and the face keeps its structure. In a cycle, residues stay on top and block the face, and a solid that their chemical potentials favour is only noted. The precursor was also run by itself, on the steps that all its cycles on this face share, and once more with its metal's carbides, nitrides, oxides and phosphides free to grow and one atomic layer of the film within reach. Any carbon of its own can also become graphite, with no barrier, in a third such run, and in no other. In those three its own O, and its N except on a nitride, are crowded as its other fragments are. No other solid has a surface of its own, so the model can miss the growth of an oxide that ends a real window. The cycles ended sooner only where they repeated exactly, or were very slow to integrate. Any others are marked as still changing if their deposit varied by over 5% plus 0.005 atoms a nm² in the last 30, unless they swing. A swing's mean can depend on the time steps. The metal and each calculated compound of the film's two elements can grow, with no barrier to nucleation or to mixing, though a bare metal atom reaches a compound only through its pure solid, and one atomic layer of the earlier film can react in each cycle, or in the whole of a reactant's run by itself. Many windows rest on that depth. Bare foreign adatoms that are under 1e-20 a site name no solid, unless the face also holds islands of them, or bare carbon chains.", "crowding": "A fragment's binding weakens as in DFT's layers of it, or of one with the same two or more atoms other than H, and steeply beyond the densest, which a small cell can make too sharp for a large ligand. Any other, and NH3, is raised by the layer's spreading pressure times its van der Waals footprint, and if it's volatile by at most its binding. Any attraction in DFT's layers is left out, unless single atoms gather into islands. A gas with a calculated vapour pressure counts as volatile above 1e-4 Pa, a sharp switch that can itself start or stop the growth. Only this cycle's own layers lend their curves, so another cycle on this face may crowd the same fragment differently. A molecule that may lie on top of the layer takes almost no room, so one that evaporates slowly can pile up past a layer. A metal complex's saddle is raised as its reactants are, and any other by the mean of its two sides. There are no hydrogen bonds between unlike species, so NH3 and H2O are hindered too much. In 5678 of our rev-vdW-DF2 calculations of a fragment or a saddle in a layer of another, made after this rule was chosen, the mean rise was 0.52 eV, and 0.80 eV by this rule, whose mean error was 0.50 eV (77% of the rises' mean size). 40% of those layers were of O, CO, Cl or F, and 75% on pure metals. A full layer can jam, since a step's products need their whole size in it, which can give a false lack of growth. Growth can be very sensitive to those sizes: making one residue 7% smaller cut one cycle's a hundredfold, and giving fragments that differ only in H their own sizes, in place of one, moved some onsets by over 200 K, in several functionals alike. The model also assumes that H crowds only H, that bare metal atoms crowd only each other, that a co-reactant's own O, N, halogen, Si, B, Al or Zn species crowd only each other (but for O beside a halide or oxide precursor), and that all the rest crowd each other. In DFT's layers those groups do crowd each other. The assumption stands in for a real layer's defects and for reactions on top of it, so the groups' amounts can add up to more than a real face holds. One further run has a single group. Where a layer was calculated in two cells, and its lone fragment binds more strongly in the wider one than in the narrower, that gain is left out, as is any smaller repulsion."}, "checks_against_measurements": ["This model missed our pass mark against published processes (70% of each outcome right, and temperatures within 50 K, better than guessing their median and 75% in order). So did an earlier version, whose cases guided its changes. It ran at its own doses, on flat faces, and is fitted to no case, but wasn't built blind to any. Growth counted, self-limited or not, at any temperature that the paper tried, unless one foreign solid stayed favoured. The figures are rev-vdW-DF2's. Its new cases are too few for a pass. Of 6 processes that grew the metal, it grew it in 3, but all of those are just old cases with one more dose. In 6 that grew an oxide or a nitride, it grew no metal, but nothing else either. For 7 precursors, its temperatures of decomposition were a mean 219 K from the published ones (42% of the absolute temperature; +162 K with its sign), or 120 K (23%; +40 K) if their carbon can become graphite, against 85 K for guessing their median. Many of the published ones are only upper bounds, and one is disputed. On the old cases, which are no test of the changes, it grew the metal in 19 of the 24 that did (RPBE in 4, and rev-vdW-DF2 in 2 if every adsorbate crowds every other), and wrongly in 3 of the 11 that didn't. It was off by 78 K (16%; +58 K) in 18 lowest reported temperatures of growth, against 47 K for guessing, and by 267 K (50%; +255 K) in 8 of decomposition, or 126 K (24%; +37 K) with graphite, against 86 K. Temperatures outside 50 to 650 °C count as those ends, and without graphite 9 of the 15 precursors didn't decompose below 650 °C. Most of the processes that grew the metal burn the ligands of Ru, Rh or Ir, and none confirms the model's growth from a chloride, or of a silicide or an aluminide.", "The model also missed our pass mark on published processes for Co, Cu, Ni, Pt, W and four nitrides, with no silicide or aluminide among them. They were listed beforehand, but the model was then changed after runs on closely related cycles, and a few weren't calculated. In rev-vdW-DF2 it grew the metal in 13 of 15 that did (7 if every adsorbate crowds every other, and 4 in RPBE), though two of those were only a Cu precursor's own decomposition. The count stayed at 13 until more of nitrogen's steps were added, which made it 14, but that came after these results had been seen, so the gain is no test. It grew the metal in just 2 of 12 more that had been set aside as poorer tests. It grew a conducting nitride in 2 of 10 that did, and only from 450 °C. Of 28 that gave an oxide, another nitride or nothing, it wrongly grew the conductor in 11 (4 with that crowding), and nothing in 14. With O₂ or O₃ as the only co-reactant, all 12 processes of Co, Cu, Ni and W really gave oxides, but it gave the metal in 7. It was off by a mean 122 K (23% of the absolute temperature; +89 K with its sign) in 11 lowest reported temperatures of growth, most of all on the nitrides, against 79 K for guessing their median. In 11 temperatures of decomposition, many only bounds and none on Cu or Ni, it was off by 264 K (51%; +264 K), or 135 K (26%; +84 K) with graphite, against 66 K. Those figures count as 650 °C the 2 that didn't grow below that, and the 7 that didn't decompose (1 with graphite).", "Against the tabulated enthalpies of 26 whole reactions of 12 precursors (halides, carbonyls and RuO₄), for each molecule of precursor, the mean absolute error was 1.57 eV (47% of the mean size) in rev-vdW-DF2, 1.59 (47%) in r²SCAN+rVV10, 1.94 (57%) in optB88-vdW and 1.76 (52%) in RPBE. Every one was too far uphill in every method, so the methods' spread doesn't show this error. VASP repeated three of them in all but RPBE, and was a further 0.05 to 0.36 eV uphill (2% to 13% of the error). In rev-vdW-DF2, 93 differences between them of over 0.3 eV (5.1 on average) were 15% off, and 95% had the right sign. So rev-vdW-DF2 missed our pass mark (0.5 eV and 15%). For 3 that burn two precursors' ligands, the mean absolute error was 5.53 eV (8.9% of the mean size) in rev-vdW-DF2, 4.46 (7.1%) in r²SCAN+rVV10, 5.67 (9.1%) in optB88-vdW and 4.88 (7.8%) in RPBE. So rev-vdW-DF2 missed our pass mark (the same).", "Against 15 barriers of small molecules on Ru, Rh, Ir and NiAl, derived from measurements (three are those of functionals that match molecular beams, one of them RPBE), the mean absolute error was 0.41 eV (46% of the mean size) in rev-vdW-DF2, 0.50 (55%) in r²SCAN+rVV10, 0.35 (39%) in optB88-vdW and 0.16 (18%) in RPBE. On average rev-vdW-DF2 put the 7 from the gas 0.56 eV (77%) too low, the 5 splittings on the surface 0.29 eV (31%) too low and the 3 recombinations 0.28 eV (22%) too high. In rev-vdW-DF2, 29 differences between them of over 0.2 eV (0.87 on average) were 58% off, and 86% had the right sign. So rev-vdW-DF2 missed our pass mark (0.2 eV and 25%, with differences under 50% off and 85% right in sign). RPBE met it. Trends between faces are barely tested. No measured case had a halogen, a precursor or a large ligand, or was on Mo or a silicide.", "Against 9 binding energies of H, O and small molecules on Ru, Rh and Ir, derived from measurements, the mean absolute error was 0.33 eV (29% of the mean size) in rev-vdW-DF2, 0.49 (43%) in r²SCAN+rVV10, 0.33 (29%) in optB88-vdW and 0.29 (25%) in RPBE. In rev-vdW-DF2, all of them were too strong. RPBE's error is mostly that of NH₃ and two alkanes, which it binds too weakly or not at all. In rev-vdW-DF2, 7 differences between them of over 0.2 eV (0.61 on average) were 25% off, and 100% had the right sign. So rev-vdW-DF2 missed our pass mark (0.2 eV and 25%, with differences under 50% off and 85% right in sign). Trends between faces are barely tested. No measured case had a halogen, a precursor or a large ligand, or was on Mo or a compound."], "this_network": {"fragments": 123, "steps": {"with a saddle": 236, "with no saddle on their lowest proposed path": 4, "with an estimated top": 13, "dropped, since a fragment of theirs falls apart by itself": 2, "left out for want of a value": 7}, "layers": 18, "left_out_such_as": ["MoO2(HCl)(NH2)Cl* → MoO2(NH2)Cl* + HCl*", "MoO2(HCl)(NH)Cl* → MoO2(NH)Cl* + HCl*", "MoO2(HCl)(NH2)* → MoO2(NH2)* + HCl*", "MoO2(HCl)(NH)* → MoO2(NH)* + HCl*", "MoCl2* + H* → MoCl* + HCl*", "MoO2(NH3)Cl2* → MoO2(HCl)(NH2)Cl*"]}, "how_steps_are_given": "Each functional's list is the reaction energy and the barrier (electronic, in eV), and log10 of the rate constant per second at 200, 300 and 400 °C. All are for the bare face, and count from reactants that lie apart, so crowding changes them. A rate is the constant times each reactant's coverage, and a landing's is for one site at its dose's pressure. The bonds and the prefactor are rev-vdW-DF2's, and the prefactor goes with the electronic barrier at 300 °C. The lists of fastest steps rank only scissions, chosen transfers and desorption, and not additions or most other reverse steps, which may be faster.", "cycle": {"simulation": "rev-vdW-DF2's at 425 °C", "outcome": "self-limited growth, off the film's composition, with solid C favoured", "its last cycle's balance for each Mo atom, to two figures, without traces but with side reactions, which an endless supply of gas can make huge": "3 MoO2Cl2(g) + 3.8 (CH3)2NNH2(g) → MoN(s) + 2 MoOCl3(g) + 0.078 CH3NCH2(g) + 0.27 CO2(g) + 3.7 HCN(g) + 3.5 CO(g) + 13 H2(g) + 1.4 N2(g)", "doubt": "For its gases to leave at 425 °C, the model's crowding has to weaken their binding: MoOCl3's by at least 2.7 eV. On a real face they may stay, or react in another way.", "route": "One closed route along that cycle's net flows, for one unit of MoN. Others run beside it, so its net reaction needn't be the balance.", "net": {"reaction": "3 MoO2Cl2(g) + 4 (CH3)2NNH2(g) → MoN(s) + 2 MoOCl3(g) + 4 HCN(g) + 4 CO(g) + 14 H2(g) + 3/2 N2(g)", "electronic energy, and free energy at 200, 300 and 400 °C with each gas at 1 bar, in eV": {"rev-vdW-DF2": [13.18, -2.4, -4.92, -7.49], "r²SCAN+rVV10": [14.44, -1.14, -3.67, -6.24], "optB88-vdW": [12.37, -3.21, -5.74, -8.31], "RPBE": [11.75, -3.83, -6.36, -8.93]}, "agreement": "The functionals agree on the sign at 300 °C, where they differ by up to 2.69 eV, or 52% of its mean size."}, "doses": [{"dose": "MoO2Cl2", "sum": "3 MoO2Cl2(g) + 2 Cl* → 2 MoOCl3(g) + MoO2Cl2* + 2 O*", "steps": [{"step": "MoO2Cl2(g) → MoO2Cl2*", "times": "3", "rev-vdW-DF2": [-5.44, 0.0, 3.8, 3.7, 3.7], "r²SCAN+rVV10": [-6.04, 0.0, 3.8, 3.7, 3.7], "optB88-vdW": [-5.46, 0.0, 3.8, 3.7, 3.7], "RPBE": [-3.59, 0.0, 3.8, 3.7, 3.7]}, {"step": "MoO2Cl2* → MoOCl2* + O*", "times": "2", "rev-vdW-DF2": [1.11, 1.68, -4.2, -1.1, 1.1], "r²SCAN+rVV10": [1.22, 1.71, -4.6, -1.4, 0.8], "optB88-vdW": [1.08, 1.66, -4.0, -0.9, 1.2], "RPBE": [1.2, 1.66, -4.0, -0.9, 1.2], "bonds_at_the_saddle": "Mo–O 3.31 Å", "log10_prefactor": 13.7}, {"step": "MoOCl2* + Cl* → MoOCl3*, with no saddle by assumption", "times": "2", "note": "Many starts of MoOCl3* fell apart as they relaxed on the learned potential PET-MAD, so the simulation lets it split and rejoin with no saddle, beside any path that has one. DFT didn't test that.", "reaction_energy_eV": {"rev-vdW-DF2": -0.2, "r²SCAN+rVV10": -0.2, "optB88-vdW": -0.17, "RPBE": -0.19}}, {"step": "MoOCl3* → MoOCl3(g)", "times": "2", "rev-vdW-DF2": [5.67, 5.67, -39.4, -29.1, -21.8], "r²SCAN+rVV10": [6.09, 6.09, -43.8, -32.7, -24.9], "optB88-vdW": [5.65, 5.65, -39.2, -28.9, -21.7], "RPBE": [3.68, 3.68, -18.2, -11.6, -6.9], "log10_prefactor": 20.8}]}, {"dose": "(CH3)2NNH2", "sum": "MoO2Cl2* + 4 (CH3)2NNH2(g) + 2 O* → MoN(s) + 4 HCN(g) + 4 CO(g) + 14 H2(g) + 3/2 N2(g) + 2 Cl*", "steps": [{"step": "(CH3)2NNH2(g) → (CH3)2NNH2*", "times": "4", "rev-vdW-DF2": [-1.85, 0.0, 5.0, 5.0, 4.9], "r²SCAN+rVV10": [-2.02, 0.0, 5.0, 5.0, 4.9], "optB88-vdW": [-1.9, 0.0, 5.0, 5.0, 4.9], "RPBE": [-0.53, 0.0, 4.7, 4.0, 3.5]}, {"step": "(CH3)2NNH2* → N(CH3)2* + NH2*", "times": "4", "rev-vdW-DF2": [-1.8, 0.19, 11.6, 11.9, 12.1], "r²SCAN+rVV10": [-1.93, 0.26, 10.9, 11.3, 11.6], "optB88-vdW": [-1.86, 0.17, 11.9, 12.1, 12.3], "RPBE": [-1.76, 0.2, 11.5, 11.8, 12.0], "bonds_at_the_saddle": "N–N 1.78 Å", "log10_prefactor": 13.6}, {"step": "N(CH3)2* → CH3NCH2* + H*", "times": "4", "rev-vdW-DF2": [-0.66, 0.49, 8.9, 9.6, 10.0], "r²SCAN+rVV10": [-0.59, 0.54, 8.4, 9.1, 9.7], "optB88-vdW": [-0.51, 0.58, 8.0, 8.8, 9.3], "RPBE": [-0.36, 0.7, 6.7, 7.7, 8.4], "bonds_at_the_saddle": "C–H 1.48 Å", "log10_prefactor": 13.9}, {"step": "CH3NCH2* → CH3NCH* + H*", "times": "4", "rev-vdW-DF2": [-0.07, 0.37, 10.1, 10.6, 11.0], "r²SCAN+rVV10": [-0.01, 0.39, 9.8, 10.4, 10.8], "optB88-vdW": [-0.01, 0.38, 9.9, 10.5, 10.9], "RPBE": [0.0, 0.38, 9.9, 10.5, 10.9], "bonds_at_the_saddle": "C–H 1.74 Å", "log10_prefactor": 13.9}, {"step": "CH3NCH* → CH3NC* + H*", "times": "4", "rev-vdW-DF2": [0.0, 0.5, 9.0, 9.7, 10.3], "r²SCAN+rVV10": [0.07, 0.52, 8.8, 9.6, 10.2], "optB88-vdW": [0.11, 0.57, 8.2, 9.1, 9.8], "RPBE": [0.01, 0.49, 9.1, 9.8, 10.4], "bonds_at_the_saddle": "C–H 1.54 Å", "log10_prefactor": 14.2}, {"step": "CH3NC* → CN* + CH3*", "times": "4", "rev-vdW-DF2": [-0.23, 1.33, -0.1, 2.2, 3.9], "r²SCAN+rVV10": [-0.41, 1.33, -0.1, 2.2, 3.9], "optB88-vdW": [-0.26, 1.29, 0.3, 2.5, 4.1], "RPBE": [-0.08, 1.48, -1.6, 0.9, 2.8], "bonds_at_the_saddle": "N–C 1.95 Å", "log10_prefactor": 13.9}, {"step": "CH3* → CH2* + H*", "times": "4", "rev-vdW-DF2": [-0.22, 0.64, 7.4, 8.4, 9.1], "r²SCAN+rVV10": [-0.15, 0.72, 6.7, 7.8, 8.6], "optB88-vdW": [-0.08, 0.7, 6.9, 8.0, 8.7], "RPBE": [0.0, 0.76, 6.2, 7.4, 8.3], "bonds_at_the_saddle": "C–H 1.70 Å", "log10_prefactor": 14.1}, {"step": "CH2* → CH* + H*", "times": "4", "rev-vdW-DF2": [-0.59, 0.08, 12.5, 12.6, 12.6], "r²SCAN+rVV10": [-0.54, 0.08, 12.5, 12.6, 12.6], "optB88-vdW": [-0.54, 0.1, 12.3, 12.4, 12.5], "RPBE": [-0.53, 0.08, 12.5, 12.5, 12.6], "bonds_at_the_saddle": "C–H 1.48 Å", "log10_prefactor": 13.3}, {"step": "CH* → C* + H*", "times": "4", "rev-vdW-DF2": [-0.25, 0.51, 8.4, 9.2, 9.8], "r²SCAN+rVV10": [-0.2, 0.53, 8.3, 9.1, 9.7], "optB88-vdW": [-0.16, 0.57, 7.8, 8.7, 9.3], "RPBE": [-0.09, 0.61, 7.4, 8.4, 9.1], "bonds_at_the_saddle": "C–H 1.51 Å", "log10_prefactor": 13.8}, {"step": "MoO2Cl2* + NH2* → MoO2(NH2)Cl2*", "times": "4", "rev-vdW-DF2": [0.73, 1.25, 0.2, 2.5, 4.1], "r²SCAN+rVV10": [0.71, 1.25, 0.2, 2.5, 4.2], "optB88-vdW": [0.7, 1.22, 0.5, 2.8, 4.4], "RPBE": [0.48, 1.01, 2.7, 4.6, 5.9], "bonds_at_the_saddle": "Mo–N 2.84 Å", "log10_prefactor": 13.5}, {"step": "MoO2(NH2)Cl2* → MoO2(NH2)Cl* + Cl*", "times": "4", "rev-vdW-DF2": [-1.18, 0.09, 11.9, 12.0, 12.2], "r²SCAN+rVV10": [-1.19, 0.08, 12.0, 12.2, 12.3], "optB88-vdW": [-1.16, 0.08, 12.1, 12.2, 12.3], "RPBE": [-0.93, 0.07, 12.1, 12.2, 12.3], "bonds_at_the_saddle": "Mo–Cl 3.15 Å", "log10_prefactor": 12.9}, {"step": "MoO2(NH2)Cl* → MoO2(NH)Cl* + H*", "times": "4", "rev-vdW-DF2": [0.46, 1.55, -1.3, 1.2, 3.0], "r²SCAN+rVV10": [0.48, 1.65, -2.4, 0.4, 2.3], "optB88-vdW": [0.5, 1.58, -1.7, 0.9, 2.8], "RPBE": [0.57, 1.61, -1.9, 0.7, 2.6], "bonds_at_the_saddle": "N–H 1.49 Å", "log10_prefactor": 14.9}, {"step": "MoO2(NH)Cl* → MoO2NCl* + H*", "times": "4", "rev-vdW-DF2": [0.33, 1.38, 0.2, 2.5, 4.1], "r²SCAN+rVV10": [0.34, 1.44, -0.5, 1.9, 3.6], "optB88-vdW": [0.36, 1.41, -0.1, 2.2, 3.9], "RPBE": [0.36, 1.4, 0.0, 2.3, 4.0], "bonds_at_the_saddle": "N–H 1.45 Å", "log10_prefactor": 14.6}, {"step": "MoO2NCl* → MoO2Cl* + N*", "times": "3", "rev-vdW-DF2": [-0.34, 0.87, 4.0, 5.6, 6.8], "r²SCAN+rVV10": [-0.14, 0.93, 3.3, 5.0, 6.3], "optB88-vdW": [-0.29, 0.83, 4.4, 5.9, 7.0], "RPBE": [-0.26, 0.77, 5.1, 6.5, 7.5], "bonds_at_the_saddle": "Mo–N 3.22 Å", "log10_prefactor": 13.3}, {"step": "MoO2NCl* → MoO2N* + Cl*", "rev-vdW-DF2": [-0.2, 0.13, 11.5, 11.7, 11.9], "r²SCAN+rVV10": [-0.13, 0.13, 11.5, 11.7, 11.9], "optB88-vdW": [-0.19, 0.12, 11.6, 11.8, 12.0], "RPBE": [-0.12, 0.12, 11.6, 11.8, 12.0], "bonds_at_the_saddle": "Mo–Cl 3.29 Å", "log10_prefactor": 12.9}, {"step": "MoO2Cl* + Cl* → MoO2Cl2*, with no saddle by assumption", "times": "3", "note": "Many starts of MoO2Cl2* fell apart as they relaxed on the learned potential PET-MAD, so the simulation lets it split and rejoin with no saddle, beside any path that has one. DFT didn't test that.", "reaction_energy_eV": {"rev-vdW-DF2": -0.34, "r²SCAN+rVV10": -0.4, "optB88-vdW": -0.33, "RPBE": -0.31}}, {"step": "MoO2N* → MoON* + O*", "rev-vdW-DF2": [0.74, 1.13, 1.2, 3.3, 4.8], "r²SCAN+rVV10": [0.83, 1.19, 0.6, 2.8, 4.4], "optB88-vdW": [0.72, 1.09, 1.7, 3.7, 5.1], "RPBE": [0.91, 1.27, -0.2, 2.2, 3.8], "bonds_at_the_saddle": "Mo–O 2.48 Å", "log10_prefactor": 13.3}, {"step": "MoON* → MoN(s) + O*, as at a kink, with no saddle by assumption", "reaction_energy_eV": {"rev-vdW-DF2": -0.82, "r²SCAN+rVV10": -0.78, "optB88-vdW": -0.75, "RPBE": -0.5}}, {"step": "CN* + H* → HCN*", "times": "4", "rev-vdW-DF2": [0.22, 0.49, 7.1, 8.1, 8.7], "r²SCAN+rVV10": [0.22, 0.46, 7.4, 8.3, 9.0], "optB88-vdW": [0.14, 0.46, 7.4, 8.3, 9.0], "RPBE": [0.16, 0.44, 7.6, 8.5, 9.1], "bonds_at_the_saddle": "C–H 1.55 Å", "log10_prefactor": 12.4}, {"step": "HCN* → HCN(g)", "times": "4", "rev-vdW-DF2": [2.39, 2.39, -8.5, -4.1, -1.0], "r²SCAN+rVV10": [2.56, 2.56, -10.2, -5.5, -2.2], "optB88-vdW": [2.3, 2.3, -7.4, -3.2, -0.3], "RPBE": [1.51, 1.51, 0.9, 3.7, 5.6], "log10_prefactor": 17.0}, {"step": "C* + O* → CO*", "times": "4", "rev-vdW-DF2": [1.06, 2.11, -9.4, -5.5, -2.7], "r²SCAN+rVV10": [1.09, 2.18, -10.2, -6.1, -3.3], "optB88-vdW": [1.08, 2.13, -9.6, -5.6, -2.9], "RPBE": [0.82, 1.9, -7.2, -3.6, -1.2], "bonds_at_the_saddle": "C–O 1.83 Å", "log10_prefactor": 13.1}, {"step": "CO* → CO(g)", "times": "4", "rev-vdW-DF2": [2.04, 2.04, -4.9, -1.2, 1.3], "r²SCAN+rVV10": [2.15, 2.15, -6.2, -2.3, 0.4], "optB88-vdW": [1.93, 1.93, -3.8, -0.3, 2.1], "RPBE": [1.38, 1.38, 2.0, 4.5, 6.2], "log10_prefactor": 16.7}, {"step": "2 H* → H2*", "times": "14", "rev-vdW-DF2": [0.37, 0.56, 6.6, 7.8, 8.6], "r²SCAN+rVV10": [0.29, 0.45, 7.8, 8.8, 9.4], "optB88-vdW": [0.26, 0.44, 7.8, 8.8, 9.4], "RPBE": [0.26, 0.42, 8.0, 8.9, 9.6], "bonds_at_the_saddle": "H–H 1.35 Å", "log10_prefactor": 12.7}, {"step": "H2* → H2(g)", "times": "14", "rev-vdW-DF2": [0.58, 0.58, 9.6, 10.5, 11.2], "r²SCAN+rVV10": [0.69, 0.69, 8.4, 9.5, 10.3], "optB88-vdW": [0.55, 0.55, 9.9, 10.7, 11.3], "RPBE": [0.33, 0.33, 12.3, 12.7, 13.0], "log10_prefactor": 15.6}, {"step": "2 N* → N2*", "times": "3/2", "rev-vdW-DF2": [1.16, 2.63, -15.4, -10.5, -7.1], "r²SCAN+rVV10": [1.11, 2.58, -14.9, -10.0, -6.7], "optB88-vdW": [1.17, 2.56, -14.7, -9.9, -6.6], "RPBE": [1.05, 2.5, -14.0, -9.3, -6.1], "bonds_at_the_saddle": "N–N 2.15 Å", "log10_prefactor": 12.6}, {"step": "N2* → N2(g)", "times": "3/2", "rev-vdW-DF2": [1.45, 1.45, 1.8, 4.4, 6.2], "r²SCAN+rVV10": [1.52, 1.52, 1.1, 3.8, 5.7], "optB88-vdW": [1.38, 1.38, 2.6, 5.0, 6.8], "RPBE": [0.55, 0.55, 11.4, 12.3, 12.9], "log10_prefactor": 17.1}]}]}, "competing_reactions": {"fastest_steps_of_each_reactant_and_ligand": {"MoO2Cl2*": [{"step": "MoO2Cl2* → MoO2Cl* + Cl*, with no saddle by assumption", "note": "Many starts of MoO2Cl2* fell apart as they relaxed on the learned potential PET-MAD, so the simulation lets it split and rejoin with no saddle, beside any path that has one. DFT didn't test that.", "reaction_energy_eV": {"rev-vdW-DF2": 0.34, "r²SCAN+rVV10": 0.4, "optB88-vdW": 0.33, "RPBE": 0.31}}, {"step": "MoO2Cl2* → MoO2Cl* + Cl*", "rev-vdW-DF2": [0.34, 0.37, 9.1, 9.8, 10.2], "r²SCAN+rVV10": [0.4, 0.4, 9.0, 9.7, 10.2], "optB88-vdW": [0.33, 0.35, 9.3, 9.9, 10.4], "RPBE": [0.31, 0.36, 9.2, 9.8, 10.3], "bonds_at_the_saddle": "Mo–Cl 3.30 Å", "log10_prefactor": 13.0}, {"step": "MoO2Cl2* → MoOCl2* + O*", "values": "as above"}, {"step": "MoO2Cl2* → MoO2Cl2(g)", "rev-vdW-DF2": [5.44, 5.44, -38.2, -28.2, -21.3], "r²SCAN+rVV10": [6.04, 6.04, -44.6, -33.5, -25.8], "optB88-vdW": [5.46, 5.46, -38.3, -28.4, -21.4], "RPBE": [3.59, 3.59, -18.4, -11.9, -7.4], "log10_prefactor": 19.6}], "(CH3)2NNH2*": [{"step": "(CH3)2NNH2* → N(CH3)2* + NH2*", "values": "as above"}, {"step": "(CH3)2NNH2* → CH3N(CH2)NH2* + H*", "rev-vdW-DF2": [-0.49, 0.63, 7.2, 8.1, 8.7], "r²SCAN+rVV10": [-0.49, 0.68, 6.7, 7.7, 8.4], "optB88-vdW": [-0.43, 0.72, 6.3, 7.3, 8.1], "RPBE": [-0.3, 0.8, 5.4, 6.6, 7.5], "bonds_at_the_saddle": "C–H 1.46 Å", "log10_prefactor": 13.7}, {"step": "(CH3)2NNH2* → (CH3)2NNH2(g)", "rev-vdW-DF2": [1.85, 1.85, -0.8, 2.4, 4.7], "r²SCAN+rVV10": [2.02, 2.02, -2.6, 0.9, 3.4], "optB88-vdW": [1.9, 1.9, -1.2, 2.1, 4.4], "RPBE": [0.53, 0.53, 13.0, 13.1, 13.1], "log10_prefactor": 18.7}]}, "the_precursor_alone": {"about": "One dose and purge of the precursor on the clean face at 400 °C, in rev-vdW-DF2's simulation.", "gases_given_off_less_taken_up_per_nm2": {"MoO2Cl2(g)": -3.0, "MoOCl3(g)": 0.011}, "left_on_each_nm2": {"N*": 5.0, "MoO2Cl2*": 3.0}, "one_of_its_routes": "MoO2Cl2(g) → MoO2Cl2*", "steps": [{"step": "MoO2Cl2(g) → MoO2Cl2*", "values": "as above"}]}, "by_thermodynamics": {"about": "Each reactant's most favourable overall reaction by itself or with the film, whatever its rate, among the calculated solids and this network's gases, by rev-vdW-DF2's free energy at 300 °C.", "MoO2Cl2": {"reaction": "Mo2N(s) + MoO2Cl2(g) → MoCl2(s) + MoO2(s) + MoN(s)", "electronic energy, and free energy at 200, 300 and 400 °C with each gas at 1 bar, in eV": {"rev-vdW-DF2": [-2.44, -1.18, -0.93, -0.69], "r²SCAN+rVV10": [-2.93, -1.68, -1.43, -1.18], "optB88-vdW": [-2.72, -1.46, -1.22, -0.97], "RPBE": [-0.62, 0.64, 0.89, 1.13]}, "agreement": "The functionals disagree on the sign at 300 °C, where they differ by up to 2.32 eV, or 208% of its mean size."}, "(CH3)2NNH2": {"reaction": "6 Mo2N(s) + (CH3)2NNH2(g) → 2 Mo2C(s) + 8 MoN(s) + 4 H2(g)", "electronic energy, and free energy at 200, 300 and 400 °C with each gas at 1 bar, in eV": {"rev-vdW-DF2": [-3.08, -5.1, -5.33, -5.57], "r²SCAN+rVV10": [-3.04, -5.06, -5.3, -5.54], "optB88-vdW": [-3.21, -5.23, -5.47, -5.71], "RPBE": [-1.44, -3.46, -3.69, -3.93]}, "agreement": "The functionals agree on the sign at 300 °C, where they differ by up to 1.78 eV, or 36% of its mean size."}}, "decomposition_in_the_gas": {"method": "Single points in Gaussian bases in our DFT code, on PBE0-D3(BJ) structures, for the single steps that a search with the learned potential OrbMol-v2 found likeliest. Saddles have transition-state theory's rates, and bonds that break without one a ceiling, from rejoining at every collision. The rates are for 10 Pa of the vapour in 100 Pa of N2, and are forward ones alone, so less is lost where the products rejoin. Surfaces, chains and routes of several steps aren't counted, and can be far faster. Against 5 measured rates of silanes' and aluminium alkyls' eliminations at high pressure, the rates were off by a mean factor of 18.1 in ωB97M-V, 19.8 in PBE0-D3(BJ) and 86.0 in r²SCAN-D4. As free-energy barriers, in ωB97M-V, 8 differences between them of over 0.2 eV (0.68 on average) were 29% off, and 100% had the right sign. So ωB97M-V missed our pass mark (tenfold, with differences under 50% off and 85% right in sign). No transition metal's rate was checked, nor the slowing at low pressure. These rates aren't in the simulation.", "MoO2Cl2": {"fastest_at_400_°C": "MoO2Cl2 → MoO2Cl + Cl", "log10 of a ceiling on the calculated channels' forward rate per second at 200, 300 and 400 °C": {"ωB97M-V": [-27.8, -20.4, -15.4], "PBE0-D3(BJ)": [-28.8, -21.3, -16.1], "r²SCAN-D4": [-30.6, -22.7, -17.2], "ωB97M(2)": [-29.0, -21.4, -16.2], "CCSD(T)": [-27.8, -20.5, -15.4]}}, "(CH3)2NNH2": {"fastest_at_400_°C": "(CH3)2NNH2 → N(CH3)2 + NH2", "log10 of a ceiling on the calculated channels' forward rate per second at 200, 300 and 400 °C": {"ωB97M-V": [-9.6, -4.9, -1.7], "PBE0-D3(BJ)": [-8.5, -4.0, -1.1], "r²SCAN-D4": [-6.3, -2.5, 0.1], "ωB97M(2)": [-10.2, -5.3, -2.0], "CCSD(T)": [-9.4, -4.7, -1.6]}}}}, "simulated_growth": {"about": "Simulated every 25 °C. Growth is the metal's atoms a nm² in the last cycle, and counts from 0.15. It's unlimited, as in chemical vapour deposition, if it's over 30 or if a dose of the precursor by itself still deposits over a quarter as much after 200 to 1,900 s of it, on the shared steps, which lack any traps or routes that this cycle's add. That deposit may then still be changing, by tenfold or more. What one reactant deposits otherwise is named at about that share, and etching is a net loss of the metal. Such rates assume an endless supply of gas. Self-limited growth needn't be saturated, since the cycle may clear the residues that stop a reactant by itself. A window is where growth is self-limited, the metal's share of the deposit is within 9 at.% of the film's, the precursor doesn't go on depositing with its residues, and no foreign solid is named. One is named only if it's favoured at the end of every dose (in unlimited growth, of the precursor's), among the elements and the incomplete set of compounds, nearly all binary, that were calculated. The face also has to hold over one atom a nm² of each of its foreign elements, even if only in whole ligands, so a solid may be favoured within a window too. Of several, the one that gains most for each of its atoms is named, though another may be more stable. Where the cycles swing, and no solid passes that test in all of them, one that passes it in over half of them is named. All four functionals put every checked deposition from a halide, a carbonyl or RuO4 too far uphill, by about half of its enthalpy's mean size, so a lack of growth, or etching, may be false even where they agree.", "doubt": "On a nitride the model has only some of the states through which a real cycle may run, and the metal has to lose its halogens and organic ligands before it joins the film. That can decide the outcome, so a lack of growth may be false. In rev-vdW-DF2 a deposit of another composition grows at 425 to 650 °C, which doesn't count as the film. At 425 °C the solids gain 1.0 N for each Mo. MoO2Cl or MoOCl2 leaves as fast as its vapour pressure in the model allows at 450 °C in rev-vdW-DF2; 350 and 500 to 525 °C in r²SCAN+rVV10; 350 and 475 to 525 °C in optB88-vdW. That rate is an upper bound, and the pressure can be several powers of ten off, so any etching, onset or end of growth there is unsure. Near or below the simulated amounts of C* and N*, DFT's layers rebuild the face or react, so their saturation is unsure, and a real face may go on reacting.", "rev-vdW-DF2": {"outcomes": {"50 to 200 °C": "no growth of Mo2N, with solid MoO2 favoured", "225 to 400 °C": "no growth of Mo2N, with solid C favoured", "425 °C": "self-limited growth, off the film's composition, with solid C favoured", "450 °C": "self-limited growth, off the film's composition", "475 to 500 °C": "self-limited growth, off the film's composition, with solid C favoured", "525 to 650 °C": "self-limited growth, off the film's composition"}, "°C": [100, 150, 200, 250, 300, 350, 400], "Mo in a cycle": [0, 0, 0, 0, 0, 0, 0.031], "N in a cycle": [0, 0, 0.0074, 0.04, 0, 0, 0.031], "Mo from the precursor alone": [0, 0, 0, 0, 0, 0, 0], "at_400_°C_where_the_cycles_give_no_growth": {"left_on_each_nm2": {"N*": 11, "C*": 5.1, "C2*": 1.2, "CH3NC*": 0.25}}}, "r²SCAN+rVV10": {"outcomes": {"50 to 300 °C": "no growth of Mo2N, with solid MoO2 favoured", "325 to 375 °C": "no growth of Mo2N, with solid C favoured", "400 to 450 °C": "no growth of Mo2N, with solid MoO2 favoured", "475 °C": "self-limited growth, off the film's composition", "500 to 575 °C": "self-limited growth, off the film's composition, with solid C favoured", "600 to 650 °C": "self-limited growth, off the film's composition"}, "°C": [100, 150, 200, 250, 300, 350, 400], "Mo in a cycle": [0, 0, 0, 0, 0, 0, 0.0081], "N in a cycle": [0, 0, 0, 0, 0.017, 0, 0.0081], "Mo from the precursor alone": [0, 0, 0, 0, 0, 0, 0], "still_changing_in_the_last_cycle": "325 and 500 °C", "where_the_layer_swings_from_cycle_to_cycle_so_that_the_last_ones'_mean_is_given": "525 °C", "at_400_°C_where_the_cycles_give_no_growth": {"left_on_each_nm2": {"N*": 7.8, "MoO2Cl2*": 2.9, "CH3NC*": 0.15, "C2*": 0.14}, "most_limiting_step": "None was confirmed. Making MoO2Cl2* → MoO2Cl2(g) ten times faster both ways raises the growth a few cycles later from 0.0057 to 0.015, the most of 6 tried that pile up no residue, but that gain fades. Over the last 20 of 200 more cycles the mean growth is 0.0059 with that haste, and 0.004 without. No other step was followed so long."}}, "optB88-vdW": {"outcomes": {"50 to 200 °C": "no growth of Mo2N, with solid MoO2 favoured", "225 to 400 °C": "no growth of Mo2N, with solid C favoured", "425 °C": "self-limited growth, off the film's composition", "450 °C": "self-limited growth, off the film's composition, with solid C favoured", "475 to 525 °C": "self-limited growth, off the film's composition", "550 °C": "self-limited growth, off the film's composition, with solid C favoured", "575 °C": "self-limited growth, off the film's composition, with solid MoC favoured", "600 to 625 °C": "self-limited growth, off the film's composition", "650 °C": "self-limited growth, off the film's composition, with solid Mo2C favoured"}, "°C": [100, 150, 200, 250, 300, 350, 400], "Mo in a cycle": [0, 0, 0, 0, 0, 0, 0.056], "N in a cycle": [0, 0, 0.022, 0, 0, 0, 0.056], "Mo from the precursor alone": [0, 0, 0, 0, 0, 0, 0], "still_changing_in_the_last_cycle": "450 °C", "at_400_°C_where_the_cycles_give_no_growth": {"left_on_each_nm2": {"N*": 11, "MoO2Cl2*": 2.4, "C2*": 0.56, "O*": 0.23}, "most_limiting_step": "2 N* → N2*, in the dose and purge of (CH3)2NNH2. Its barrier on the bare face is 2.56 eV. Made ten times faster both ways, it raises the growth a few cycles later from 0.056 to 0.15, the most of 27 tried that pile up no residue. Over the last 20 of 200 more cycles the mean growth is 0.15 with that haste, and 0.057 without."}}, "RPBE": {"outcomes": {"50 to 450 °C": "no growth of Mo2N", "475 to 600 °C": "etching", "625 to 650 °C": "etching; a dose converts or removes nearly all of the main solid within reach, so the amounts may depend on that assumed depth"}, "°C": [100, 150, 200, 250, 300, 350, 400], "Mo in a cycle": [0, 0, 0, 0, 0, 0, -0.015], "N in a cycle": [0, 0, 0, 0, 0.026, 0.042, -0.0076], "Mo from the precursor alone": [0, 0, 0, 0, 0, -0.0082, -0.039], "still_changing_in_the_last_cycle": "375 to 400 °C", "at_400_°C_where_the_cycles_give_no_growth": {"left_on_each_nm2": {"N*": 11, "MoO2N*": 1.8, "Cl*": 1.1, "MoO2Cl2*": 0.56}}}, "rev-vdW-DF2, if every adsorbate crowds every other": {"50 to 350 °C": "no growth of Mo2N, with solid MoO2 favoured", "375 to 425 °C": "no growth of Mo2N", "450 to 650 °C": "self-limited growth, off the film's composition"}, "rev-vdW-DF2, if a metal atom can join or leave the film with one halogen, as at a kink": {"50 to 200 °C": "no growth of Mo2N, with solid MoO2 favoured", "225 to 400 °C": "no growth of Mo2N, with solid C favoured", "425 °C": "self-limited growth, off the film's composition, with solid C favoured", "450 °C": "self-limited growth, off the film's composition", "475 to 500 °C": "self-limited growth, off the film's composition, with solid C favoured", "525 to 650 °C": "self-limited growth, off the film's composition"}}, "one_simulated_cycle": {"about": "Cycle 100 of rev-vdW-DF2's simulation at 425 °C, on each nm². Only the largest amounts are given.", "doses": [{"dose": "MoO2Cl2", "gases_given_off_less_taken_up": {"MoO2Cl2(g)": -0.58, "MoOCl3(g)": 0.33, "N2(g)": 0.05, "CO(g)": 0.033}, "left_after_its_purge": {"N*": 11, "MoO2Cl2*": 2.5, "C2*": 0.66, "O*": 0.43, "Cl*": 0.054}, "change_in_solids": {"MoN(s)": -0.029}}, {"dose": "(CH3)2NNH2", "gases_given_off_less_taken_up": {"H2(g)": 2.2, "(CH3)2NNH2(g)": -0.63, "HCN(g)": 0.62, "CO(g)": 0.54, "N2(g)": 0.18, "MoO2Cl2(g)": 0.083, "CO2(g)": 0.045}, "left_after_its_purge": {"N*": 11, "MoO2Cl2*": 2.1, "C2*": 0.66, "Cl*": 0.57, "O*": 0.19, "MoO2NCl*": 0.077}, "change_in_solids": {"MoN(s)": 0.2}}]}, "simulated_window_up_to_400_°C": {"rev-vdW-DF2": "none", "r²SCAN+rVV10": "none", "optB88-vdW": "none", "RPBE": "none", "agreement": "No functional has one.", "rev-vdW-DF2, if every adsorbate crowds every other": "none", "rev-vdW-DF2, if the steps whose tops weren't found have no barrier": "none", "rev-vdW-DF2, if a metal atom can join or leave the film with one halogen, as at a kink": "none"}}